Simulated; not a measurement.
{"material": "amorphous SiO₂/largely crystalline HfO₂ with an oxide layer of 75% Ti and 25% In", "family": "dipole layers between amorphous silica and largely crystalline hafnia", "design": {"dopant": "In", "codopant": "Ti", "share": 75}, "added_cations_1e14_per_cm2": {"In": 1.81, "Ti": 5.44}, "method": "Learned potentials made this structure. NEP89 quenched the two films, and PET-MAD relaxed them, and then, with every mass set to 25 u, melted the middle of the stack at 5000 K, held it at 3200 K for 4.5 ps, cooled it to 1400 K in 9 ps and then to 100 K, and relaxed it. r²SCAN at 500 eV (PAW, Γ point, dipole correction) then relaxed it for up to 12 steps, towards 0.12 eV/Å. Atoms tagged 0 stayed where the potentials put them, and those tagged 2 moved as one body. The undoped stacks' and crystalline oxides' values were calculated beforehand in the DFT code, with the same PAW files. A threshold shift is the vacuum step of a blank, which is the same stack with a layer of HfO₂, less this stack's.", "check_against_measurements": "This method missed its check: for six elements, differences between mean shifts were 0.32 V off, where 0.25 was allowed and predicting no change gives 0.44. That supports a large change's direction, and not its size. The other quantities are unchecked. No measured shift was compared for In. Measured with Ti alone, in other stacks: about +0.25 V for 1 nm of its oxide (Maeng et al., Applied Physics Letters 96, 082905, 2010).", "limits": "There is no silicon channel, gate metal or fixed charge, and the layer was put at the interface by hand. The potentials have no explicit long-range electrostatics. PET-MAD's energies favour large dipoles more than r²SCAN's do, so it probably exaggerates differences between layers. The slab's free faces can set its gap. The melt's height is fixed by an assumed volume for each oxide, which the added thickness mostly repeats.", "note": "This is one small glass. Its step scatters from glass to glass by 0.6 to 1.2 V, depending on the layer, so only the mean of many is a prediction. A state's shares are as the DFT code divides it among the atoms, and another division would give other shares.", "zero_of_the_shifts": "The blank only adds HfO₂ to HfO₂, which should shift nothing, yet its vacuum step lies 0.26 ± 0.05 V from that of the stack with no layer, for an unknown cause. So the zero of these shifts is unsure by about that much, and those from the blank were mostly more negative than the measured ones. This layer's mean shift is negative from the blank and positive from the stack with no layer, so the calculation doesn't show which way it moves a threshold.", "threshold_shift_of_all_cells_V": {"mean": -0.133, "standard_error": 0.06, "cells": 127, "mean_from_the_stack_with_no_layer": 0.128}, "r2SCAN": {"vacuum_step_hafnia_less_silica_eV": 0.177, "slab_gap_eV": 2.083, "highest_filled_state_shares": {"Si": 0.0, "O": 0.96, "Hf": 0.04, "Ti": 0.0, "In": 0.0}, "lowest_empty_state_shares": {"Si": 0.01, "O": 0.21, "Hf": 0.01, "Ti": 0.77, "In": 0.0}, "threshold_shift_V": -1.804, "largest_force_left_eV_per_angstrom": 0.094, "dopants": {"In": {"effective_coordination_number": 4.62, "oxygen_bond_angstrom": 2.085, "share_of_its_oxygens_on_Si": 0.62, "share_of_its_oxygens_on_Hf": 0.5}, "Ti": {"effective_coordination_number": 4.8, "oxygen_bond_angstrom": 1.903, "share_of_its_oxygens_on_Si": 0.29, "share_of_its_oxygens_on_Hf": 0.75}}, "Si_O_Si_bridges": 39, "oxygens_on_one_Si": 18, "O_O_bonds": 0}, "structure_from_the_learned_potentials": {"cell_angstrom": [10.5, 10.5, 29.0], "elements": "Si Si O O Si O O Si O Si Si Si O O O O Si Si O O O O Si O O O O O Si O Si O O O O O Si O Si O Si O O O O O O O O O Si O Si Si Si Si O Si O O O O O Si Si O O O O O O Si O O O O O O Hf O O O O O Hf O O Hf O Hf O O Hf O O O Hf Hf O Hf Hf O O Hf O O O O Hf Hf O Hf Hf Hf O O O O Hf O O O O O O O Hf O Hf Hf O O Hf O O O O Hf Hf Hf O Hf O O Ti O O O O O O O O Ti Ti O O Ti In O O O In Ti O Ti O", "tags": "10011110111001011101001010100101101010011100011111101000111000010011101011221221211222222111112112122221121222212121111222111111212221212121112211111111111111111111111", "positions_angstrom": [[1.385, 5.109, 14.88], [10.06, 7.42, 6.344], [2.42, 7.739, 7.482], [3.515, 7.813, 9.697], [4.822, 10.396, 17.99], [0.673, 3.603, 9.539], [6.644, 5.61, 10.145], [6.4, 3.985, 6.89], [5.782, 9.664, 10.836], [2.855, 0.899, 12.042], [7.23, 2.771, 11.476], [7.18, 6.887, 6.038], [9.618, 8.591, 7.396], [3.04, 2.394, 12.585], [2.889, 2.609, 8.407], [0.682, 9.778, 10.175], [0.252, 4.966, 10.389], [7.947, 4.826, 9.513], [6.654, 5.325, 5.948], [10.064, 4.852, 11.915], [2.307, 5.9, 5.687], [6.117, 7.909, 5.307], [5.351, 4.926, 10.888], [0.992, 3.598, 6.881], [4.383, 4.049, 9.943], [8.722, 7.001, 5.478], [7.482, 7.385, 12.579], [6.251, 1.048, 8.454], [8.091, 9.01, 7.761], [4.278, 5.992, 11.454], [3.432, 8.661, 8.333], [2.613, 0.952, 10.458], [7.803, 0.902, 15.565], [0.709, 1.144, 8.328], [8.187, 3.505, 10.42], [4.889, 4.062, 7.46], [6.622, 7.41, 13.937], [2.571, 5.163, 8.161], [4.986, 8.916, 5.932], [2.807, 7.967, 12.066], [1.675, 0.244, 9.325], [9.357, 0.116, 12.011], [0.806, 8.001, 5.44], [0.138, 6.085, 7.105], [6.625, 2.439, 6.309], [6.864, 0.061, 13.168], [6.835, 1.374, 10.826], [5.416, 8.608, 13.663], [0.144, 8.385, 12.411], [9.403, 5.591, 9.59], [2.975, 6.883, 10.927], [2.778, 10.134, 8.325], [0.23, 9.852, 11.736], [1.266, 2.675, 8.215], [3.678, 4.028, 8.527], [6.469, 0.862, 6.83], [1.58, 5.975, 10.606], [5.601, 9.86, 12.461], [1.002, 3.88, 13.917], [7.447, 4.266, 8.09], [7.717, 10.283, 6.773], [4.834, 8.659, 7.538], [3.55, 8.438, 5.246], [6.659, 0.144, 9.801], [1.484, 5.181, 6.935], [7.299, 7.582, 7.523], [2.277, 1.904, 15.232], [7.811, 9.61, 9.259], [8.117, 2.452, 12.792], [5.354, 0.035, 5.905], [4.14, 0.072, 12.617], [2.321, 7.546, 5.868], [4.922, 2.649, 14.846], [3.056, 4.888, 14.876], [3.616, 4.402, 23.703], [6.062, 7.896, 23.751], [7.6, 0.799, 20.112], [6.382, 6.144, 21.939], [7.498, 0.896, 22.219], [2.265, 2.802, 18.078], [3.661, 6.141, 21.743], [10.142, 1.081, 20.208], [1.429, 0.19, 12.589], [8.915, 9.644, 21.742], [7.499, 4.395, 22.225], [8.869, 7.897, 23.7], [3.615, 0.897, 23.694], [2.25, 7.893, 22.221], [6.057, 0.892, 23.744], [9.507, 3.652, 13.696], [2.308, 1.064, 20.036], [7.159, 2.874, 18.0], [1.809, 8.197, 18.413], [4.756, 1.299, 18.726], [8.863, 0.898, 23.695], [5.832, 9.37, 18.651], [3.981, 5.977, 19.714], [10.163, 6.144, 23.328], [10.344, 3.303, 18.795], [2.25, 4.396, 22.225], [4.915, 9.642, 23.322], [6.38, 2.646, 21.937], [1.135, 9.645, 21.941], [4.367, 6.02, 16.105], [0.572, 0.46, 16.646], [6.061, 4.391, 23.754], [2.467, 4.516, 20.036], [8.909, 2.65, 21.743], [4.912, 6.143, 23.33], [2.247, 0.896, 22.223], [3.66, 2.652, 21.744], [1.199, 4.7, 18.275], [7.502, 7.894, 22.224], [3.572, 2.596, 19.602], [1.131, 6.144, 21.934], [2.786, 7.697, 19.987], [5.798, 6.42, 19.0], [0.681, 6.631, 18.431], [8.628, 2.478, 19.593], [8.867, 4.402, 23.7], [3.663, 9.642, 21.738], [1.13, 2.645, 21.933], [9.723, 9.913, 14.702], [7.895, 8.139, 19.912], [5.348, 7.757, 16.542], [7.703, 4.309, 20.019], [0.843, 1.307, 18.652], [9.141, 1.032, 18.012], [10.162, 9.644, 23.33], [6.991, 7.845, 18.14], [0.812, 7.892, 23.75], [0.806, 0.896, 23.752], [4.912, 2.645, 23.329], [7.626, 7.472, 15.215], [0.81, 4.392, 23.751], [4.986, 4.122, 19.399], [3.619, 7.895, 23.693], [4.216, 9.19, 15.594], [10.161, 2.645, 23.327], [6.481, 2.402, 16.118], [0.512, 9.562, 18.897], [9.005, 9.874, 19.642], [6.386, 9.643, 21.931], [8.909, 6.146, 21.742], [8.6, 0.56, 13.655], [0.784, 6.459, 14.216], [5.841, 6.026, 14.444], [8.544, 9.09, 17.542], [3.409, 9.535, 17.559], [3.126, 7.473, 15.39], [7.864, 3.578, 15.278], [0.843, 4.825, 16.345], [5.798, 4.569, 16.596], [6.624, 4.621, 18.587], [7.447, 5.494, 15.646], [3.214, 5.912, 17.796], [6.01, 3.79, 11.88], [3.283, 3.018, 14.286], [9.438, 6.797, 12.889], [8.883, 5.441, 14.336], [2.387, 9.814, 14.824], [7.784, 5.896, 17.42], [1.855, 8.106, 13.784], [9.105, 10.467, 16.513], [5.278, 0.276, 16.42], [1.019, 0.657, 14.921], [10.076, 1.777, 14.243]]}, "structure_after_r2SCAN": {"cell_angstrom": [10.5, 10.5, 29.0], "elements": "Si Si O O Si O O Si O Si Si Si O O O O Si Si O O O O Si O O O O O Si O Si O O O O O Si O Si O Si O O O O O O O O O Si O Si Si Si Si O Si O O O O O Si Si O O O O O O Si O O O O O O Hf O O O O O Hf O O Hf O Hf O O Hf O O O Hf Hf O Hf Hf O O Hf O O O O Hf Hf O Hf Hf Hf O O O O Hf O O O O O O O Hf O Hf Hf O O Hf O O O O Hf Hf Hf O Hf O O Ti O O O O O O O O Ti Ti O O Ti In O O O In Ti O Ti O", "tags": "10011110111001011101001010100101101010011100011111101000111000010011101011221221211222222111112112122221121222212121111222111111212221212121112211111111111111111111111", "positions_angstrom": [[1.391, 5.178, 14.878], [10.06, 7.42, 6.344], [2.42, 7.739, 7.482], [3.533, 7.797, 9.679], [4.797, 10.556, 17.947], [0.671, 3.614, 9.531], [6.621, 5.618, 10.118], [6.4, 3.985, 6.89], [5.777, 9.701, 10.818], [2.853, 0.959, 12.035], [7.234, 2.795, 11.484], [7.18, 6.887, 6.038], [9.618, 8.591, 7.396], [3.039, 2.456, 12.565], [2.889, 2.609, 8.407], [0.679, 9.804, 10.188], [0.246, 4.983, 10.386], [7.94, 4.843, 9.512], [6.654, 5.325, 5.948], [10.06, 4.879, 11.905], [2.307, 5.9, 5.687], [6.117, 7.909, 5.307], [5.34, 4.942, 10.886], [0.992, 3.598, 6.881], [4.37, 4.063, 9.942], [8.722, 7.001, 5.478], [7.465, 7.35, 12.481], [6.251, 1.048, 8.454], [8.091, 9.01, 7.761], [4.266, 6.001, 11.462], [3.432, 8.661, 8.333], [2.615, 0.978, 10.446], [7.802, 1.023, 15.556], [0.709, 1.144, 8.328], [8.187, 3.535, 10.428], [4.889, 4.062, 7.46], [6.61, 7.441, 13.842], [2.571, 5.163, 8.161], [4.986, 8.916, 5.932], [2.786, 8.004, 12.029], [1.679, 0.251, 9.33], [9.355, 0.196, 12.013], [0.806, 8.001, 5.44], [0.138, 6.085, 7.105], [6.625, 2.439, 6.309], [6.852, 0.103, 13.169], [6.875, 1.396, 10.814], [5.411, 8.63, 13.583], [0.134, 8.458, 12.431], [9.398, 5.6, 9.57], [2.968, 6.894, 10.92], [2.778, 10.134, 8.325], [0.221, 9.919, 11.747], [1.266, 2.675, 8.215], [3.678, 4.028, 8.527], [6.469, 0.862, 6.83], [1.577, 5.988, 10.586], [5.598, 9.907, 12.443], [1.01, 3.944, 13.922], [7.447, 4.266, 8.09], [7.717, 10.283, 6.773], [4.834, 8.659, 7.538], [3.55, 8.438, 5.246], [6.677, 0.163, 9.802], [1.484, 5.181, 6.935], [7.299, 7.582, 7.523], [2.328, 1.977, 15.23], [7.82, 9.617, 9.254], [8.11, 2.508, 12.81], [5.354, 0.035, 5.905], [4.14, 0.126, 12.597], [2.321, 7.546, 5.868], [4.938, 2.771, 14.815], [3.058, 4.966, 14.902], [3.592, 4.576, 23.702], [6.037, 8.07, 23.75], [7.594, 0.96, 20.092], [6.357, 6.318, 21.938], [7.474, 1.07, 22.218], [2.248, 2.964, 18.069], [3.636, 6.315, 21.742], [10.13, 1.246, 20.201], [1.429, 0.258, 12.582], [8.89, 9.818, 21.741], [7.474, 4.57, 22.224], [8.844, 8.071, 23.699], [3.59, 1.071, 23.693], [2.225, 8.068, 22.22], [6.032, 1.066, 23.743], [9.504, 3.715, 13.709], [2.295, 1.231, 20.023], [7.166, 3.024, 17.994], [1.781, 8.336, 18.39], [4.712, 1.488, 18.625], [8.838, 1.072, 23.694], [5.806, 9.536, 18.621], [3.946, 6.142, 19.726], [10.138, 6.318, 23.327], [10.323, 3.454, 18.777], [2.225, 4.57, 22.224], [4.89, 9.816, 23.322], [6.356, 2.82, 21.936], [1.11, 9.819, 21.94], [4.36, 6.12, 16.128], [0.576, 0.587, 16.646], [6.036, 4.565, 23.754], [2.442, 4.678, 20.027], [8.884, 2.824, 21.742], [4.887, 6.317, 23.33], [2.222, 1.07, 22.222], [3.635, 2.826, 21.743], [1.173, 4.846, 18.276], [7.477, 8.068, 22.224], [3.548, 2.758, 19.598], [1.106, 6.318, 21.933], [2.746, 7.855, 19.967], [5.757, 6.571, 18.989], [0.646, 6.78, 18.405], [8.618, 2.642, 19.6], [8.842, 4.576, 23.7], [3.638, 9.816, 21.737], [1.105, 2.819, 21.932], [9.712, 10.0, 14.708], [7.858, 8.301, 19.926], [5.37, 7.862, 16.505], [7.668, 4.473, 20.011], [0.833, 1.463, 18.647], [9.133, 1.177, 18.002], [10.137, 9.818, 23.329], [6.969, 7.993, 18.18], [0.787, 8.066, 23.75], [0.781, 1.07, 23.751], [4.887, 2.819, 23.329], [7.652, 7.558, 15.084], [0.785, 4.566, 23.75], [4.956, 4.282, 19.394], [3.594, 8.069, 23.692], [4.23, 9.283, 15.582], [10.136, 2.819, 23.327], [6.482, 2.523, 16.138], [0.488, 9.708, 18.882], [8.996, 10.031, 19.664], [6.361, 9.817, 21.93], [8.884, 6.32, 21.741], [8.594, 0.624, 13.673], [0.816, 6.524, 14.188], [5.84, 6.089, 14.428], [8.513, 9.223, 17.535], [3.406, 9.664, 17.518], [3.152, 7.568, 15.355], [7.859, 3.68, 15.282], [0.83, 4.922, 16.34], [5.784, 4.673, 16.6], [6.585, 4.762, 18.59], [7.452, 5.611, 15.634], [3.187, 6.079, 17.796], [5.998, 3.8, 11.867], [3.297, 3.107, 14.267], [9.438, 6.86, 12.906], [8.927, 5.512, 14.358], [2.374, 9.888, 14.821], [7.742, 6.056, 17.392], [1.872, 8.184, 13.767], [9.1, 10.598, 16.534], [5.278, 0.392, 16.374], [1.034, 0.753, 14.926], [10.083, 1.85, 14.248]]}, "run_times": ["melt and quench of 2 cells with the learned potential PET-MAD, 64 runs (167 atoms): 2,274 to 6,223 s each on 4 vCPUs (AMD EPYC, Intel Xeon).", "r²SCAN relaxation, 128 runs (167 atoms): 106 to 886 s each on 16 vCPUs (AMD EPYC, Intel Xeon).", "HSE06 single point, 4 runs (167 atoms): 436 to 831 s each on 16 vCPUs (AMD EPYC, Intel Xeon)."]}